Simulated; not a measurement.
{"formula": "Tl2MoO2F4", "space_group": "Ama2", "property": "refractive index and optical absorption", "method": {"name": "r²SCAN by independent particles, moved to HSE06's gap, without excitons, local fields, phonons or spin–orbit coupling", "program": "dft", "known_error": "In our tests on 54 crystals with direct gaps over 1.2 eV, it missed the refractive index measured below the gap by 3% on average, while Abbe numbers were about a quarter too high, and absorption near the edge was often only half the measured."}, "notes": ["If p, d or f levels of Tl form a band edge, spin–orbit coupling mixes them, which can brighten a weak or forbidden transition, though not one that parity forbids.", "The onsets share the error of HSE06's gap. In our tests on 35 oxides of early transition metals to which it gave over 4 eV, HSE06's gap was always wider than the measured one, mostly an edge of absorption, by 1.0 eV on average.", "In our tests on five halides of Tl or Pb, HSE06's gap with the coupling was 0.4 to 1.0 eV narrower than the measured one.", "Coordinates of k are in the reciprocal axes of the conventional cell.", "The remaining notes are on the crystal's structure and ground state.", "In a wide-gap oxide of Ti, V, Nb, Ta, Mo or W, the gap in r²SCAN is typically 0 to 15% below the measured edge of absorption, by our tests."], "values": {"refractive_index_at_long_wavelengths": 1.95, "electronic_permittivity": 3.8, "refractive_index_at_589_nm": 2.01, "refractive_index_at_589_nm_by_polarisation": {"along a": 2.13, "along b": 1.89, "along c": 1.99}, "birefringence_at_long_wavelengths": 0.213, "birefringence_at_589_nm": 0.243, "abbe_number": 24, "onset_of_direct_absorption_at_1_per_μm_eV": 4.31, "onset_above_band_gap_eV": 0.14, "onset_of_direct_absorption_at_10_per_μm_eV": 4.38, "direct_absorption_at_589_nm_per_μm": 0, "efficiency_of_an_ideal_solar_cell_0.5_μm_thick_by_direct_absorption_percent": 0.0}, "structure": {"cell": {"a": 6.79, "b": 14.496, "c": 6.152}, "sites": [["Tl", "4b", 0.25, 0.0597, 0], ["Tl", "4b", 0.25, 0.2377, 0.485], ["Mo", "4b", 0.25, 0.3823, 0.9925], ["O", "8c", 0.0538, 0.3773, 0.1686], ["F", "4b", 0.25, 0.0105, 0.4376], ["F", "4b", 0.25, 0.248, 0.9466], ["F", "8c", 0.0615, 0.3742, 0.7281]], "relaxed_in": "r²SCAN", "starting_structure": "a guess, made by putting other elements into another crystal's structure, and relaxing or resizing it with learned potentials"}, "ground_state": {"method": "r²SCAN", "program": "dft", "energy_above_hull_meV_per_atom": 0, "magnetic_order": "none"}, "notes_on_the_results": {"notes": ["Every transition is moved up by 0.85 eV, which makes the least direct gap 4.30 eV, as in HSE06. The band gap in HSE06 is 4.17 eV, and without phonons nothing is absorbed between the two.", "The transition across r²SCAN's least direct gap, at the zone-boundary point k = (0.5, 0.5, 0.5), is weak: its Kane energy 2|p|²/m is 0.28 eV, as a mean over polarisations (0.69 along a, 0.13 along b and 0.00 along c). That is summed over the 2 transitions within about 0.03 eV of the lowest. The first transition at that point whose mean Kane energy is 1 eV or more lies 0.88 eV higher. But absorption is strong just above that gap, so the transition across the least direct gap doesn't describe the edge.", "The polarisations' onsets lie close together: their spread, from where one reaches 1 per μm to where all do, is 0.03 eV.", "Up to 11 eV, the mean ε₂, smoothed by 0.1 eV, has peaks of 3.8 at 5.3 eV, 4.9 at 7.2 eV and 4.7 at 8.7 eV."]}, "run_times": {"this_property": ["HSE06 single point with band energies (18 atoms, 3×3×3 k-mesh, bands at 8 k-points): 19 s on 16 vCPUs (Intel Xeon).", "r²SCAN single point with independent-particle optics (18 atoms, 48 k-points, 152 bands, k·p interpolation between the k-points): 2.0 min on 4 vCPUs (Intel Xeon).", "r²SCAN single point with independent-particle optics (18 atoms, 48 k-points, 1 k-point for the optics, 41 empty bands): 50 s on 4 vCPUs (Intel Xeon).", "Together these used 17 vCPU-minutes."]}}